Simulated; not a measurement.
{"formula": "Fe2Pd5Zn", "space_group": "Pbam", "property": "altermagnetism and spin splitting", "method": {"name": "r²SCAN", "program": "dft", "known_error": "Its classing of a given order agreed with a second analysis for all 137 antiferromagnets in our tests, so it is as sure as the calculated order and structure."}, "notes": ["The remaining notes are on the crystal's structure and ground state.", "r²SCAN puts the magnetic metals Cr, Fe and Co too low in energy beside many of their compounds, so one that has been made can seem unstable, most of all where that element is among its competing phases.", "r²SCAN can give a metal moments that are too large, or that the real one lacks, and can choose the wrong order."], "structure": {"cell": {"a": 5.356, "b": 10.551, "c": 4.011}, "sites": [["Fe", "4g", 0.1915, 0.1355, 0], ["Pd", "2b", 0, 0, 0.5], ["Pd", "4g", 0.198, 0.3877, 0], ["Pd", "4h", 0.0699, 0.7414, 0.5], ["Zn", "2d", 0, 0.5, 0.5]], "relaxed_in": "r²SCAN", "starting_structure": "a calculated one from the Alexandria database"}, "values": {"is_altermagnet": false, "largest_spin_moment_within_a_sphere_μB": 3.5, "best_other_order_less_best_altermagnet_meV_per_magnetic_atom": -43}, "ground_state": {"method": "r²SCAN", "program": "dft", "energy_above_hull_meV_per_atom": 3, "magnetic_order": "antiferromagnetic"}, "notes_on_the_results": {"notes": ["In the calculated order, spins are parallel out to 3.61 Å, and opposed in all of the Fe–Fe pairs at 4.01 Å and in none at 4.37 Å. The real crystal's pattern can be another.", "It isn't an altermagnet, since a translation takes one spin's atoms to the other's, which makes the two spins' bands the same at every k-point. Of the orders that were searched, the best altermagnet lies 43 meV per Fe higher. That compares the best order of each sort on the structure and k-points of the search's rougher runs, and so leaves out what each gains by relaxing."]}}